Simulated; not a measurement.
{"formula": "Rb2CrPu3O12", "space_group": "C2/m", "property": "orbital make-up of the electronic states", "method": {"name": "r²SCAN+U (U = 1 eV on Cr and 1 eV on Pu), with Löwdin's projections of the states", "program": "dft", "known_error": "We haven't tested it with a U on an f shell, and without a U another choice of orbitals often changes a share by 10 to 60% of itself, and typically moves a centre by 0.1 eV, or by 0.3 for an early metal's d and 0.7 for a metal's p."}, "notes": ["The DFT code projects the states on free atoms' orbitals, made orthogonal by Löwdin's method, and our own script averages over energy, so counts and shares are approximate.", "A shell's centre is the mean energy of the middle 80% of its filled states, over all its element's atoms, and its marks are the means around their 10% and 90% points. Its count includes its share of the bonds, so a formally empty shell has one too.", "What a shell has below the lowest energy that is counted, as in the 2s bands of N, O and F, is left out, so its count can be short.", "Energies are from the valence-band top, and states are counted down to −12 eV, or −17 for Rb 4p. A shell may have gaps between its marks, so its centre is a mean and needn't be a level. Weight in a distant band can pull a mark far out, and the centre too.", "The U lowers the filled states of the shell that it acts on and raises the empty ones, so these figures depend on its size.", "In reality the 5f states of Pu are much changed by spin–orbit coupling and by correlation, which are left out, so their figures are only a rough guide.", "The shares of the highest filled and the lowest empty state are means over any states that are degenerate with them. Those within 0.3 eV can differ, since a flatter band nearby can outweigh that state.", "The rest of the states lies in shells that aren't named, such as most elements' outer s, or in no orbital, as between the atoms. Most metals' empty p shells aren't projected on, so their neighbours' counts and shares take in part of that weight.", "The d shell of Pu is wide enough to take in part of the neighbours' states, so its weight in the filled states can be too high.", "These states are calculated without spin–orbit coupling, which would split Rb 4p.", "The remaining notes are on the crystal's structure and ground state.", "In our tests on oxides, the gap in r²SCAN with a U missed measured ones by 0.5 eV on average, and was about as often too wide as too narrow.", "With spin–orbit coupling a gap in r²SCAN+U is usually too narrow, so it needn't be nearer the real one than the gap without.", "r²SCAN+U can choose the wrong magnetic order, or give one to a crystal that really has none.", "With a U, an order of the d orbitals can distort a crystal far more than it really does."], "caution": "The crystal's structure or ground state is in some doubt; see the notes after the results.", "values": {"filled_shells": {"Rb 4p": {"electrons_per_atom": 6.0, "centre_eV": -9.92, "lower_mark_eV": -10.0, "upper_mark_eV": -9.9}, "Cr 3d": {"electrons_per_atom": 4.0, "centre_eV": -2.51, "lower_mark_eV": -4.9, "upper_mark_eV": -0.3}, "Pu 6d": {"electrons_per_atom": 1.6, "centre_eV": -3.89, "lower_mark_eV": -5.0, "upper_mark_eV": -2.3}, "Pu 5f": {"electrons_per_atom": 4.7, "centre_eV": -2.19, "lower_mark_eV": -3.8, "upper_mark_eV": -0.6}, "O 2p": {"electrons_per_atom": 4.5, "centre_eV": -2.88, "lower_mark_eV": -4.7, "upper_mark_eV": -1.0}}, "shares_within_0.3_eV_of_the_valence_band_top_percent": {"O 2p": 43, "Pu 5f": 27, "Cr 3d": 26, "Pu 6d": 1, "the rest": 3}, "shares_within_0.3_eV_of_the_conduction_band_bottom_percent": {"Pu 5f": 74, "O 2p": 19, "Cr 3d": 2, "Pu 6d": 1, "the rest": 4}, "shares_of_the_highest_filled_state_percent": {"O 2p": 53, "Cr 3d": 30, "Pu 5f": 15, "Pu 6d": 1, "the rest": 2}, "shares_of_the_lowest_empty_state_percent": {"Pu 5f": 76, "O 2p": 16, "Pu 6d": 2, "the rest": 5}, "other_spins_edge_below_the_valence_band_top_eV": 0.63, "other_spins_edge_above_the_conduction_band_bottom_eV": 0.5, "top_and_bottom_have_opposite_spins": false}, "structure": {"cell": {"a": 12.468, "b": 7.839, "c": 7.204, "beta": 120.37}, "sites": [["Rb", "4i", 0.373, 0, 0.6503], ["Cr", "2a", 0, 0, 0], ["Pu", "2c", 0, 0, 0.5], ["Pu", "4e", 0.25, 0.25, 0], ["O", "4i", 0.0643, 0, 0.312], ["O", "4i", 0.3225, 0, 0.0465], ["O", "8j", 0.1184, 0.1796, 0.0524], ["O", "8j", 0.1442, 0.2045, 0.6919]], "relaxed_in": "r²SCAN+U (U = 1 eV on Cr and 1 eV on Pu)", "starting_structure": "a calculated one from the Alexandria database"}, "ground_state": {"method": "r²SCAN+U", "program": "dft", "energy_above_hull_meV_per_atom": 212, "magnetic_order": "ferromagnetic"}, "notes_on_the_results": {"notes": ["The highest energy at which Rb 4p holds most of the states is −9.84 eV, and the next band begins 4.05 eV above that.", "The remaining notes are on the crystal's structure and ground state.", "The crystal's relaxation began in space group R-3m with 18 atoms in the primitive cell, and didn't keep that symmetry.", "The ground state's moments on plutonium are the spins alone, without the orbital moments that spin–orbit coupling brings. The real moments on plutonium, and their order, may be quite different, or they may vanish.", "The gap depends on the magnetic order: on the k-points of the final runs in r²SCAN+U, an order with opposed spins at +9.4 meV per Cr or Pu atom has a gap about 0.4 eV wider than the given order's.", "The electrons with a U may settle in several states, and this is the lowest that a search found in this cell."]}, "run_times": {"this_property": ["r²SCAN+U single point with density of states (18 atoms, 5×5×5 k-mesh, 9×9×9 k-mesh for the density of states, spin-polarised): 4.1 min on 16 vCPUs (Intel Xeon)."]}}